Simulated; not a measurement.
{"material": "amorphous SiO₂/largely crystalline HfO₂ with an oxide layer of 75% Zr and 25% Ge", "family": "dipole layers between amorphous silica and largely crystalline hafnia", "design": {"dopant": "Zr", "codopant": "Ge", "share": 25}, "added_cations_1e14_per_cm2": {"Ge": 1.81, "Zr": 5.44}, "method": "Learned potentials made this structure. NEP89 quenched the two films, and PET-MAD relaxed them, and then, with every mass set to 25 u, melted the middle of the stack at 5000 K, held it at 3200 K for 4.5 ps, cooled it to 1400 K in 9 ps and then to 100 K, and relaxed it. r²SCAN at 500 eV (PAW, Γ point, dipole correction) then relaxed it for up to 12 steps, towards 0.12 eV/Å. Atoms tagged 0 stayed where the potentials put them, and those tagged 2 moved as one body. The undoped stacks' and crystalline oxides' values were calculated beforehand in the DFT code, with the same PAW files. A threshold shift is the vacuum step of a blank, which is the same stack with a layer of HfO₂, less this stack's.", "check_against_measurements": "This method missed its check: for six elements, differences between mean shifts were 0.32 V off, where 0.25 was allowed and predicting no change gives 0.44. That supports a large change's direction, and not its size. The other quantities are unchecked. No measured shift was compared for Ge. No measured shift was compared for Zr.", "limits": "There is no silicon channel, gate metal or fixed charge, and the layer was put at the interface by hand. The potentials have no explicit long-range electrostatics. PET-MAD's energies favour large dipoles more than r²SCAN's do, so it probably exaggerates differences between layers. The slab's free faces can set its gap. The melt's height is fixed by an assumed volume for each oxide, which the added thickness mostly repeats.", "note": "This is one small glass. Its step scatters from glass to glass by 0.6 to 1.2 V, depending on the layer, so only the mean of many is a prediction. A state's shares are as the DFT code divides it among the atoms, and another division would give other shares.", "zero_of_the_shifts": "The blank only adds HfO₂ to HfO₂, which should shift nothing, yet its vacuum step lies 0.26 ± 0.05 V from that of the stack with no layer, for an unknown cause. So the zero of these shifts is unsure by about that much, and those from the blank were mostly more negative than the measured ones. This layer's mean shift is negative from the blank and positive from the stack with no layer, so the calculation doesn't show which way it moves a threshold.", "threshold_shift_of_all_cells_V": {"mean": -0.097, "standard_error": 0.07, "cells": 127, "mean_from_the_stack_with_no_layer": 0.168}, "r2SCAN": {"vacuum_step_hafnia_less_silica_eV": -0.183, "slab_gap_eV": 3.792, "highest_filled_state_shares": {"O": 0.95, "Si": 0.0, "Hf": 0.03, "Ge": 0.01, "Zr": 0.02}, "lowest_empty_state_shares": {"O": 0.59, "Si": 0.39, "Hf": 0.0, "Ge": 0.0, "Zr": 0.02}, "threshold_shift_V": -0.613, "largest_force_left_eV_per_angstrom": 0.088, "dopants": {"Ge": {"effective_coordination_number": 3.97, "oxygen_bond_angstrom": 1.757, "share_of_its_oxygens_on_Si": 0.0, "share_of_its_oxygens_on_Hf": 0.43}, "Zr": {"effective_coordination_number": 4.97, "oxygen_bond_angstrom": 2.065, "share_of_its_oxygens_on_Si": 0.43, "share_of_its_oxygens_on_Hf": 0.5}}, "Si_O_Si_bridges": 42, "oxygens_on_one_Si": 11, "O_O_bonds": 0}, "structure_from_the_learned_potentials": {"cell_angstrom": [10.5, 10.5, 29.0], "elements": "O Si O O Si O O O Si O O O Si Si O O Si O O Si Si Si O O O O O O O Si Si O O Si O Si Si O Si O O O O O O O Si O O Si O Si O Si O Si O O O Si O O O Si O O Si Si O O O O O O Hf O O Hf O Hf O Hf O O Hf O O O O O O Hf O O Hf Hf O O Hf O Hf O O O O O O Hf Hf Hf O Hf O Hf Hf O Hf O O O O Hf O O O Hf Hf O O Hf O O O Hf O O Hf O O O Hf O O O Ge Zr O O Zr Zr O O Ge O Zr O O O O O O O Zr O O O O Zr", "tags": "111010011110011110000000011011011100110100001000111110100110100100001011222122221211212122112121111122112111112221121122112212211222121112221221111111111111111111111111", "positions_angstrom": [[0.519, 8.706, 12.214], [0.14, 9.131, 13.728], [6.067, 6.283, 9.034], [5.727, 4.44, 7.29], [3.938, 8.579, 11.419], [9.86, 3.636, 5.89], [4.069, 10.345, 7.629], [9.025, 9.123, 13.873], [0.653, 1.548, 13.269], [6.686, 3.872, 9.661], [6.095, 0.519, 16.11], [3.89, 1.062, 5.287], [5.192, 7.603, 6.074], [6.14, 2.596, 10.519], [1.002, 4.802, 9.963], [3.268, 5.727, 9.077], [1.673, 6.051, 9.208], [2.062, 2.992, 5.639], [9.553, 6.292, 6.048], [6.739, 4.906, 8.448], [4.602, 10.347, 6.084], [10.162, 10.208, 6.516], [0.714, 2.523, 7.827], [4.682, 3.587, 5.202], [3.867, 2.398, 7.545], [0.762, 0.12, 14.057], [2.019, 1.514, 12.274], [0.279, 1.008, 5.719], [9.171, 2.278, 9.662], [8.356, 8.527, 9.285], [3.622, 2.554, 5.926], [1.393, 7.389, 10.097], [4.952, 2.943, 11.555], [4.616, 1.117, 15.777], [6.201, 0.14, 6.251], [4.479, 6.776, 8.918], [1.382, 7.432, 11.736], [0.776, 0.941, 10.059], [4.22, 1.172, 8.571], [3.176, 1.408, 9.75], [7.399, 4.626, 5.314], [4.439, 8.884, 5.377], [8.222, 4.952, 7.761], [5.248, 6.187, 5.28], [5.654, 1.469, 9.373], [1.017, 6.368, 7.756], [5.783, 4.693, 5.698], [9.318, 7.638, 8.384], [0.616, 6.107, 12.252], [0.821, 4.625, 11.596], [2.933, 9.845, 11.161], [2.193, 0.749, 10.819], [9.827, 1.42, 12.307], [8.778, 4.847, 6.215], [4.392, 1.659, 14.281], [7.301, 9.563, 6.754], [8.658, 9.953, 5.975], [2.201, 4.084, 12.228], [3.009, 3.899, 15.093], [10.303, 7.266, 7.14], [7.462, 2.258, 11.466], [10.142, 0.188, 8.07], [4.367, 7.405, 7.445], [9.07, 2.472, 11.319], [7.586, 9.566, 8.357], [0.325, 8.695, 6.486], [10.347, 1.604, 8.838], [0.586, 2.57, 6.211], [9.884, 3.842, 11.682], [6.732, 8.081, 6.352], [8.139, 8.442, 10.801], [4.329, 7.977, 9.961], [8.655, 9.386, 21.783], [5.156, 6.663, 21.982], [1.657, 8.137, 23.368], [7.895, 10.056, 17.744], [3.398, 1.742, 23.792], [10.402, 0.301, 22.262], [5.149, 4.134, 21.786], [10.403, 5.55, 22.269], [10.299, 10.48, 19.97], [5.158, 8.137, 23.373], [3.411, 5.348, 20.145], [1.823, 8.002, 17.727], [6.904, 0.299, 22.269], [3.364, 8.069, 19.834], [6.902, 1.739, 23.797], [6.585, 2.704, 19.616], [10.406, 9.433, 23.735], [1.654, 6.663, 21.98], [10.267, 10.3, 16.665], [8.609, 3.638, 19.711], [1.652, 1.414, 21.976], [3.307, 0.194, 16.254], [8.65, 2.886, 23.373], [1.597, 9.101, 19.706], [3.283, 0.098, 20.189], [6.95, 10.462, 20.118], [6.745, 1.247, 18.122], [8.319, 4.097, 14.537], [1.65, 2.885, 23.369], [6.909, 9.433, 23.746], [8.615, 1.835, 18.701], [6.553, 5.786, 16.116], [3.405, 6.993, 23.792], [2.947, 7.519, 12.193], [3.461, 2.782, 19.671], [5.11, 3.985, 19.8], [10.477, 1.353, 18.18], [3.417, 6.615, 18.32], [10.402, 1.738, 23.793], [3.404, 5.55, 22.267], [8.655, 6.664, 21.981], [3.321, 1.204, 18.404], [1.673, 3.946, 19.67], [8.653, 1.416, 21.98], [10.255, 6.267, 18.208], [10.428, 7.934, 19.598], [3.408, 9.435, 23.744], [10.407, 6.991, 23.796], [1.687, 2.6, 17.756], [8.611, 9.108, 19.504], [5.161, 9.384, 21.787], [5.154, 1.412, 21.983], [6.856, 5.255, 20.114], [8.657, 8.137, 23.37], [6.903, 5.549, 22.27], [10.432, 5.251, 20.084], [8.613, 7.531, 17.886], [3.403, 0.3, 22.266], [6.893, 4.181, 23.747], [1.66, 9.384, 21.783], [0.721, 2.767, 14.288], [5.15, 2.887, 23.372], [8.406, 1.265, 14.932], [0.047, 2.759, 19.77], [5.245, 9.08, 19.698], [8.644, 4.136, 21.789], [6.907, 6.989, 23.798], [1.65, 4.134, 21.786], [6.934, 6.434, 18.32], [10.395, 4.181, 23.743], [3.399, 4.184, 23.744], [5.038, 0.128, 18.424], [8.388, 2.815, 15.744], [1.555, 9.472, 16.328], [0.914, 8.279, 14.855], [1.739, 5.266, 18.191], [4.677, 4.565, 16.142], [1.12, 3.889, 16.017], [5.422, 4.433, 14.147], [9.925, 2.767, 16.643], [7.007, 5.254, 14.498], [1.675, 0.045, 18.254], [7.164, 8.341, 12.905], [7.006, 7.908, 19.857], [6.687, 8.902, 14.664], [5.334, 8.813, 12.173], [0.108, 5.505, 16.314], [5.237, 7.644, 18.167], [3.614, 6.143, 16.382], [4.485, 2.338, 16.967], [3.799, 3.253, 13.186], [8.615, 4.994, 18.258], [5.101, 5.058, 18.143], [7.039, 2.916, 16.823], [7.296, 6.43, 13.259], [7.996, 10.004, 15.67]]}, "structure_after_r2SCAN": {"cell_angstrom": [10.5, 10.5, 29.0], "elements": "O Si O O Si O O O Si O O O Si Si O O Si O O Si Si Si O O O O O O O Si Si O O Si O Si Si O Si O O O O O O O Si O O Si O Si O Si O Si O O O Si O O O Si O O Si Si O O O O O O Hf O O Hf O Hf O Hf O O Hf O O O O O O Hf O O Hf Hf O O Hf O Hf O O O O O O Hf Hf Hf O Hf O Hf Hf O Hf O O O O Hf O O O Hf Hf O O Hf O O O Hf O O Hf O O O Hf O O O Ge Zr O O Zr Zr O O Ge O Zr O O O O O O O Zr O O O O Zr", "tags": "111010011110011110000000011011011100110100001000111110100110100100001011222122221211212122112121111122112111112221121122112212211222121112221221111111111111111111111111", "positions_angstrom": [[0.297, 8.667, 11.986], [-0.222, 9.055, 13.467], [6.076, 6.303, 9.003], [5.727, 4.44, 7.29], [3.777, 8.545, 11.425], [9.86, 3.636, 5.89], [4.069, 10.345, 7.629], [8.677, 9.133, 13.538], [0.434, 1.441, 13.148], [6.626, 3.887, 9.663], [5.638, 0.236, 15.893], [3.89, 1.062, 5.287], [5.192, 7.603, 6.074], [6.036, 2.6, 10.482], [0.904, 4.772, 9.858], [3.278, 5.692, 9.05], [1.678, 6.003, 9.178], [2.062, 2.992, 5.639], [9.553, 6.292, 6.048], [6.739, 4.906, 8.448], [4.602, 10.347, 6.084], [10.162, 10.208, 6.516], [0.714, 2.523, 7.827], [4.682, 3.587, 5.202], [3.867, 2.398, 7.545], [0.482, -0.009, 13.9], [1.888, 1.423, 12.262], [0.279, 1.008, 5.719], [9.088, 2.24, 9.566], [8.284, 8.459, 9.267], [3.622, 2.554, 5.926], [1.406, 7.339, 10.052], [4.789, 2.897, 11.438], [4.184, 0.882, 15.564], [6.201, 0.14, 6.251], [4.479, 6.776, 8.918], [1.241, 7.395, 11.672], [0.748, 0.976, 10.041], [4.22, 1.172, 8.571], [3.17, 1.36, 9.754], [7.399, 4.626, 5.314], [4.439, 8.884, 5.377], [8.222, 4.952, 7.761], [5.248, 6.187, 5.28], [5.653, 1.463, 9.319], [1.017, 6.368, 7.756], [5.783, 4.693, 5.698], [9.318, 7.638, 8.384], [0.446, 6.07, 12.135], [0.628, 4.592, 11.474], [2.77, 9.774, 11.081], [2.138, 0.717, 10.789], [9.682, 1.332, 12.113], [8.778, 4.847, 6.215], [4.082, 1.453, 14.072], [7.301, 9.563, 6.754], [8.658, 9.953, 5.975], [1.968, 3.986, 12.091], [2.612, 3.621, 14.914], [10.303, 7.266, 7.14], [7.336, 2.219, 11.403], [10.142, 0.188, 8.07], [4.367, 7.405, 7.445], [8.922, 2.439, 11.21], [7.586, 9.566, 8.357], [0.325, 8.695, 6.486], [10.347, 1.604, 8.838], [0.586, 2.57, 6.211], [9.69, 3.83, 11.559], [6.732, 8.081, 6.352], [7.957, 8.287, 10.75], [4.276, 7.915, 10.01], [8.04, 9.192, 21.503], [4.541, 6.47, 21.703], [1.042, 7.944, 23.088], [7.441, 9.928, 17.55], [2.783, 1.548, 23.512], [9.788, 0.107, 21.982], [4.534, 3.94, 21.506], [9.788, 5.356, 21.989], [9.712, 10.299, 19.685], [4.543, 7.943, 23.093], [2.807, 5.158, 19.853], [1.296, 7.827, 17.441], [6.289, 0.106, 21.99], [2.773, 7.876, 19.569], [6.287, 1.545, 23.517], [5.996, 2.523, 19.337], [9.791, 9.239, 23.456], [1.039, 6.469, 21.7], [9.731, 10.096, 16.35], [8.028, 3.488, 19.433], [1.038, 1.22, 21.696], [2.831, -0.005, 15.979], [8.035, 2.692, 23.093], [1.025, 8.922, 19.423], [2.66, -0.086, 19.909], [6.366, 10.276, 19.847], [6.18, 1.066, 17.873], [7.863, 3.944, 14.296], [1.035, 2.691, 23.09], [6.294, 9.239, 23.466], [8.044, 1.722, 18.395], [6.064, 5.641, 15.883], [2.79, 6.8, 23.512], [2.773, 7.52, 12.225], [2.889, 2.597, 19.414], [4.53, 3.793, 19.535], [9.904, 1.191, 17.927], [2.835, 6.425, 18.038], [9.787, 1.545, 23.513], [2.789, 5.356, 21.987], [8.04, 6.47, 21.702], [2.763, 1.018, 18.156], [1.098, 3.754, 19.401], [8.038, 1.222, 21.7], [9.647, 6.088, 17.914], [9.871, 7.747, 19.304], [2.793, 9.242, 23.464], [9.792, 6.797, 23.517], [1.154, 2.408, 17.522], [8.043, 8.913, 19.264], [4.546, 9.19, 21.507], [4.539, 1.218, 21.703], [6.273, 5.066, 19.843], [8.042, 7.943, 23.09], [6.288, 5.355, 21.991], [9.815, 5.049, 19.786], [8.033, 7.366, 17.621], [2.788, 0.106, 21.986], [6.278, 3.988, 23.467], [1.045, 9.191, 21.503], [0.344, 2.661, 14.132], [4.535, 2.694, 23.092], [7.93, 1.113, 14.682], [-0.526, 2.568, 19.502], [4.662, 8.869, 19.433], [8.029, 3.942, 21.509], [6.292, 6.796, 23.518], [1.035, 3.94, 21.506], [6.356, 6.266, 18.049], [9.78, 3.988, 23.463], [2.784, 3.991, 23.464], [4.469, -0.079, 18.185], [7.888, 2.657, 15.498], [1.069, 9.309, 16.056], [0.435, 8.106, 14.586], [1.146, 5.048, 17.887], [4.228, 4.366, 15.92], [0.664, 3.79, 15.854], [4.99, 4.309, 13.934], [9.434, 2.636, 16.393], [6.573, 5.116, 14.279], [1.105, -0.134, 17.953], [6.911, 8.162, 12.794], [6.415, 7.72, 19.583], [6.519, 8.477, 14.635], [5.124, 8.886, 12.199], [-0.452, 5.366, 16.032], [4.637, 7.458, 17.891], [3.058, 5.891, 16.117], [4.043, 2.085, 16.771], [3.513, 3.081, 13.035], [8.017, 4.819, 17.957], [4.557, 4.885, 17.893], [6.481, 2.744, 16.507], [6.886, 6.215, 12.98], [7.649, 9.852, 15.504]]}, "run_times": ["melt and quench of 2 cells with the learned potential PET-MAD, 64 runs (168 atoms): 2,061 to 4,903 s each on 4 vCPUs (AMD EPYC, Intel Xeon).", "r²SCAN relaxation, 128 runs (168 atoms): 101 to 600 s each on 16 vCPUs (AMD EPYC, Intel Xeon).", "HSE06 single point, 4 runs (168 atoms): 434 to 776 s each on 16 vCPUs (AMD EPYC, Intel Xeon)."]}